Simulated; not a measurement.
{"formula": "Y2Ir5B4", "space_group": "Fmmm", "property": "optical response and colour of a metal", "method": {"name": "r²SCAN", "program": "dft", "known_error": "In our tests on 21 metals, its reflectance near 633 nm missed the measured one by 4 percentage points in the median, but by 19 to 28 in copper, TiN and AuAl₂, and in an earlier test by 38 in VN."}, "notes": ["The spectrum is that of independent particles, without local fields or spin–orbit coupling. The free electrons' damping isn't calculated, but taken as 0.1 eV. The transitions between bands are smeared by 0.1 eV, and their lifetimes, which would smooth peaks and dips, are left out.", "A reflectance is a flat surface's at normal incidence, and the colour is that of its mirror reflection in daylight. They and ε are means over polarisations. The film is free-standing and has that mean ε, and the sunlight is AM1.5G. The sphere is far smaller than the wavelength, and a value for a range is a mean over photon energy.", "The lowest plasmon is taken as the first energy at which ε₁ rises through zero with an ε₂ under 2, or under 5 if that zero is sharp. The strongest peak of energy loss can lie far higher. Over 8 eV ε₁ often grazes zero, so the plasmon can be many eV wide, and another zero could have counted. Its energy hasn't been tested against measurement."], "structure": {"cell": {"a": 5.479, "b": 9.722, "c": 11.366}, "sites": [["Y", "8i", 0, 0, 0.3602], ["Ir", "4a", 0, 0, 0], ["Ir", "8e", 0.25, 0.25, 0], ["Ir", "8f", 0.25, 0.25, 0.25], ["B", "16m", 0, 0.1559, 0.1331]], "relaxed_in": "r²SCAN", "starting_structure": "a calculated one, made by putting other elements into a structure from the Materials Project or the Crystallography Open Database and relaxing it with the learned potential PET-OMat"}, "values": {"unscreened_plasma_energy_of_free_electrons_eV": 3.15, "least_unscreened_plasma_energy_over_polarisations_eV": 2.7, "polarisation_of_plasmon_and_onset": "along b", "lowest_plasmon_eV": 17.38, "interband_onset_eV": null, "reflectance_percent": {"450 nm": 48, "550 nm": 49, "633 nm": 50, "650 nm": 50}, "permittivity_at_633_nm": {"ε1": 8.8, "ε2": 21}, "interband_ε2": {"0.5 eV": 20, "0.75 eV": 7.7, "1 eV": 13, "1.25 eV": 23, "1.5 eV": 26, "2 eV": 21, "3 eV": 13, "5 eV": 9.1}, "colour_CIELAB": {"L*": 76, "a*": -1, "b*": 2, "C*": 2}, "sunlight_absorbed_by_an_opaque_piece_percent": 50, "daylight_through_a_10_nm_film_percent": 22, "width_of_hyperbolic_range_eV": 0.13, "absorption_of_a_small_sphere_in_water_um2_per_um3": {"400 to 700 nm": 13, "700 to 1350 nm": 3.6}, "mean_interband_ε2_from_800_to_2500_nm": 16}, "ground_state": {"method": "r²SCAN", "program": "dft", "energy_above_hull_meV_per_atom": 0, "magnetic_order": "none"}, "notes_on_the_results": {"notes": ["The free electrons' plasma energy is 3.15 eV (2.7 along a, 3.9 along b and 2.7 along c). The plasmon is given for light polarised along b, where the crystal conducts best. That polarisation's ε₁ first rises through zero at 0.83 eV, but with an ε₂ of 6.3 that is too damped to count as a plasmon. The lowest zero that is sharp, or has little loss, is the plasmon at 17.38 eV.", "Up to 8 eV, the mean ε₂ of the transitions between bands has a local peak of 25 at 1.5 eV. For light polarised along b, the ε₂ of the transitions between bands is already over 1 at 0.3 eV, the lowest energy that is looked at, so no onset is given. A clear window, in which it stays under 1 just above the plasmon, is looked for only where the plasmon lies under 5 eV.", "At 633 nm, depending on the polarisation, it reflects 47% along a, 53% along b and 51% along c, a contrast of 6 points.", "The absorption of a small sphere of it in water has no strong, clear peak between 0.5 and 5 eV, but rises to 38 μm² per μm³ by 5 eV. The sphere's plasmon needs ε₁ near −3.5 and a small ε₂.", "From 0.63 eV to 0.76 eV the crystal is hyperbolic: ε₁ is negative for one polarisation and positive for another, and in both larger in size than ε₂. The loss matters least at 0.69 eV, where ε is 9.2 + 14i along a, −17 + 10i along b and 16 + 9.1i along c. Its lower end is set by the positive ε₁, and just beyond it ε is 9.8 + 10i along c. Its upper end is set by the negative ε₁, and just beyond it ε is −6.3 + 7.0i along b."]}, "run_times": {"this_property": ["r²SCAN single point with independent-particle optics (11 atoms, 8×8×8 k-mesh, 144 bands, k·p interpolation between the k-points): 2.9 min on 4 vCPUs (AMD EPYC)."]}}